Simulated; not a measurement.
{"formula": "RhAsS4", "space_group": "C2/m", "property": "Seebeck coefficient against doping and temperature", "of": {"carriers": "electrons"}, "method": {"name": "Boltzmann equation at a constant relaxation time, on HSE06's bands with spin–orbit coupling, as our own script fitted them to its levels and r²SCAN's", "program": "The DFT code and BoltzTraP2 26.3.1", "known_error": "In our tests on 16 doped crystals with gaps under 1 eV in r²SCAN, it missed 66 measured coefficients by 20 μV/K in the median, and nine in ten by under 70."}, "notes": ["BoltzTraP2 interpolated the bands from 449 k-points that symmetry leaves distinct, and misses further points near the edges by about 2 meV.", "Each mass is that of one parabolic band with as many electrons and the same conductivity or Seebeck coefficient.", "The values without an axis are for grains of all orientations side by side. In so low a symmetry the axes are the conductivity's principal ones, which are found anew at each doping and temperature.", "While one sign of carrier conducts, the coefficient depends on how the relaxation time changes with energy, and not on its length. The second set of values has scattering in proportion to the density of states, which in doped crystals missed measurements by more, nearly always falling short, and sometimes had the wrong sign.", "Doping only moves the Fermi level in the static crystal's bands, which is crude at 10²¹ per cm³. Phonon drag and polarons are left out, and whether the crystal can be so doped or so heated isn't calculated."], "caution": "Some of these results are doubtful; see the notes after them.", "structure": {"cell": {"a": 11.472, "b": 3.446, "c": 5.951, "beta": 101.15}, "sites": [["Rh", "2a", 0, 0, 0], ["As", "2d", 0, 0.5, 0.5], ["S", "4i", 0.1193, 0, 0.3686], ["S", "4i", 0.3878, 0, 0.1262]], "relaxed_in": "r²SCAN+rVV10", "starting_structure": "a calculated one from the Alexandria database"}, "values": {"net_doping_per_cm3": [1e+18, 1e+19, 1e+20, 1e+21], "seebeck_coefficient_microvolt_per_K": {"300 K": [-473, -280, -132, -92], "600 K": [-649, -452, -273, -148], "900 K": [-738, -546, -353, -184]}, "seebeck_coefficient_with_scattering_by_density_of_states_microvolt_per_K": {"300 K": [-412, -219, -51, 49], "600 K": [-528, -330, -142, 0], "900 K": [-607, -411, -217, -54]}, "seebeck_coefficient_by_axis_microvolt_per_K": {"best conducting": {"300 K": [-471, -278, -128, -90], "600 K": [-648, -452, -273, -154], "900 K": [-746, -552, -359, -193]}, "second": {"300 K": [-470, -277, -130, -90], "600 K": [-640, -444, -264, -133], "900 K": [-721, -528, -335, -162]}, "third": {"300 K": [-500, -306, -159, -101], "600 K": [-677, -481, -297, -147], "900 K": [-731, -552, -358, -175]}}, "conductivity_over_relaxation_time_1e18_per_ohm_m_s": {"300 K": [0.046, 0.46, 3.9, 19], "600 K": [0.027, 0.27, 2.4, 17], "900 K": [0.019, 0.18, 1.8, 15]}, "conductivity_over_relaxation_time_by_axis_1e18_per_ohm_m_s": {"best conducting": {"300 K": [0.091, 0.89, 7.4, 34], "600 K": [0.052, 0.51, 4.7, 32], "900 K": [0.036, 0.36, 3.5, 29]}, "second": {"300 K": [0.038, 0.37, 3.1, 15], "600 K": [0.021, 0.21, 1.9, 13], "900 K": [0.014, 0.14, 1.3, 10]}, "third": {"300 K": [0.011, 0.11, 1.1, 7.3], "600 K": [0.0081, 0.081, 0.77, 6.1], "900 K": [0.0061, 0.06, 0.59, 5.1]}}, "undoped_seebeck_coefficient_microvolt_per_K": {"900 K": 72}, "undoped_seebeck_coefficient_with_scattering_by_density_of_states_microvolt_per_K": {"900 K": -326}, "undoped_seebeck_coefficient_by_axis_microvolt_per_K": {"best conducting": {"900 K": -156}, "second": {"900 K": 483}, "third": {"900 K": 67}}, "undoped_conductivity_over_relaxation_time_1e18_per_ohm_m_s": {"900 K": 0.002}, "undoped_conductivity_over_relaxation_time_by_axis_1e18_per_ohm_m_s": {"best conducting": {"900 K": 0.003}, "second": {"900 K": 0.0017}, "third": {"900 K": 0.0012}}, "undoped_carriers_of_each_sign_per_cm3": {"900 K": 5e+16}, "fermi_level_above_the_conduction_band_bottom_eV": {"300 K": [-0.08, -0.01, 0.07, 0.18], "600 K": [-0.24, -0.12, 0.0, 0.15], "900 K": [-0.45, -0.27, -0.09, 0.11]}, "conductivity_mass_in_electron_masses": {"300 K": [0.61, 0.62, 0.73, 1.5], "600 K": [1.0, 1.1, 1.2, 1.7], "900 K": [1.5, 1.5, 1.6, 1.9]}, "seebeck_mass_in_electron_masses": {"300 K": [0.85, 0.87, 1.1, 3.2], "600 K": [1.7, 1.7, 1.9, 3.0], "900 K": [2.3, 2.3, 2.4, 2.8]}, "highest_power_factor_over_relaxation_time_1e10_W_per_m_K2_s": {"300 K": 16, "600 K": 37, "900 K": 50}, "doping_at_that_power_factor_per_cm3": {"300 K": 1e+21, "600 K": 1e+21, "900 K": 1e+21}, "seebeck_coefficient_at_that_power_factor_microvolt_per_K": {"300 K": -92, "600 K": -148, "900 K": -184}, "with_a_coefficient_of_at_least_100_microvolt_per_K": {"highest_power_factor_over_relaxation_time_1e10_W_per_m_K2_s": {"300 K": 14}, "doping_at_that_power_factor_per_cm3": {"300 K": 7e+20}, "seebeck_coefficient_at_that_power_factor_microvolt_per_K": {"300 K": -100}}, "gap_of_these_bands_eV": 1.41}, "ground_state": {"method": "r²SCAN+rVV10", "program": "dft", "energy_above_hull_meV_per_atom": 28, "magnetic_order": "none"}, "notes_on_the_results": {"notes": ["The bands are r²SCAN's, corrected by a fit to HSE06's own levels at 83 k-points. Near the edges the fit misses a point that is left out of it by about 9 meV, on average.", "The bands have a gap of 1.41 eV, against a gap of 0.91 eV in r²SCAN with spin–orbit coupling.", "Within 0.3 eV of their bottom, the conduction bands have minima at the zone-boundary point k = (1, 0, −0.5) (one valley), at a point near k = (0.99, 0.38, −0.5) (2 valleys, 0.14 eV higher) and at Γ (one valley, 0.20 eV higher). Here k is in the reciprocal axes of the conventional cell. Valleys with a barrier of under 15 meV between them count as one.", "The undoped values hang on the gap, and the coefficient above all on the assumption that electrons and holes have the same relaxation time. At 900 K the two sets disagree even in its sign, so the bands alone don't settle it. At 900 K they hold only for a perfect crystal, since a real one's defects can outnumber so few carriers. At 300 and 600 K the gap is too wide for the sums to give them.", "The highest power factor is sought among the dopings of 10¹⁷ to 10²¹ per cm³ that give the coefficient the carriers' own sign, and leave the Fermi level within 0.5 eV of the gap. At 300, 600 and 900 K it is still rising at one of those limits. At 300 K its coefficient is under 100 μV/K in size, so the carriers' own conduction of heat would leave a poor thermoelectric.", "The remaining notes are on the crystal's structure and ground state.", "At its size, the gap in r²SCAN+rVV10 is typically 20 to 40% too narrow, by our tests, and can be under half the real one."]}, "run_times": {"this_property": ["r²SCAN single point, 2 runs (6 atoms): 6 s (80 k-points) and 9 s (384 k-points) on 4 vCPUs (AMD EPYC).", "r²SCAN single point with band energies (6 atoms, 216 k-points, bands at 283 k-points): 11 s on 16 vCPUs (AMD EPYC).", "r²SCAN single point with band energies (6 atoms, 216 k-points, bands at 18 k-points): 10 s on 4 vCPUs (AMD EPYC).", "r²SCAN+SOC single point with band energies, 7 runs (6 atoms, 160 k-points): from 7 s (bands at 7 k-points) to 30 s (bands at 151 k-points) on 16 vCPUs (Intel Xeon), summing to 1.9 min.", "Gaussian-process model of a hybrid's correction to the bands, 4 runs: 2 s each on 4 vCPUs (AMD EPYC), summing to 8 s.", "HSE06+SOC single point with band energies, 3 runs (6 atoms, 72 k-points, light settings): from 30 s (bands at 18 k-points) to 90 s (bands at 22 k-points) on 16 vCPUs, summing to 3.5 min.", "BoltzTraP2, band interpolation and Boltzmann transport (6 atoms, 7 bands, 449 irreducible k-points): 12 s on 4 vCPUs (AMD EPYC).", "BoltzTraP2, band interpolation and search for valleys (6 atoms, 7 bands, 449 irreducible k-points): 6 s on 4 vCPUs (AMD EPYC).", "Together these used 93 vCPU-minutes."]}}